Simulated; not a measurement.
{"formula": "Sr2MgAu2Zn", "space_group": "Ibam", "property": "Bader charges", "method": {"name": "r²SCAN, with Bader's analysis of the density", "program": "our DFT code", "known_error": "In our tests on over 100 crystals, our DFT code's and VASP's mean charges of an element differed by 0.01 e in the median, and by about 0.3 e at most, in perchlorates, where our DFT code's match a calculation with all the electrons."}, "notes": ["A Bader charge is not an oxidation state: in a salt it's usually smaller, and in an alloy it also counts how the atoms share the space.", "Our own script averages the atoms' charges, and gives any maximum of the density on a bond between two like atoms of a non-metal or metalloid to those atoms.", "Electrons between the atoms, as in an electride, count as an atom's unless the density has a maximum there.", "The values leave out spin–orbit coupling."], "values": {"mean_charges_e": {"Sr": 1.33, "Mg": 1.43, "Au": -2.07, "Zn": 0.05}, "mean_basin_volumes_Å3": {"Sr": 21.8, "Mg": 7.7, "Au": 42.0, "Zn": 18.1}}, "structure": {"cell": {"a": 6.265, "b": 15.256, "c": 6.416}, "sites": [["Sr", "8j", 0.245, 0.3295, 0], ["Mg", "4a", 0, 0, 0.25], ["Au", "8j", 0.2442, 0.6039, 0], ["Zn", "4b", 0.5, 0, 0.25]], "relaxed_in": "r²SCAN", "starting_structure": "a calculated one from the Alexandria database"}, "ground_state": {"method": "r²SCAN", "program": "our DFT code", "energy_above_hull_meV_per_atom": 30, "magnetic_order": "none"}, "run_times": {"this_property": ["Our DFT code, r²SCAN single point with Bader charges (12 atoms, 288 k-points): 14 s on 16 vCPUs (AMD EPYC)."]}}